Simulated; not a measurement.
{"formula": "CaH2", "space_group": "Pnma", "property": "relaxed structure and ground state", "method": {"name": "r²SCAN0", "program": "dft", "in_general": "The crystal is relaxed with density functional theory in a plane-wave PAW code, using r²SCAN0, a hybrid of r²SCAN with a quarter of exact exchange, with spin. DFT starts from a learned potential's guess (PET-MAD or PET-OMat) where that lies near the starting structure, and from the starting structure too where the guess goes far. A few collinear magnetic orders are tried wherever a moment survives, and the relaxation keeps the starting symmetry unless such an order lowers it. All this is at 0 K, for perfectly ordered crystals, without zero-point energy, spin–orbit coupling, a Hubbard U or long-range dispersion forces. Here r²SCAN relaxes each crystal first and searches its magnetic orders. r²SCAN0 then relaxes it again on a coarser k-mesh, and its energy is corrected to the usual mesh by the change that r²SCAN shows between the two. In HSE06, where we tested it, that leaves an error of about 2 meV per atom in an insulator, and up to 20 in a metal. Where both functionals give a crystal no moments and a gap of over 0.15 eV, and r²SCAN shows that the coarser mesh displaces its structure, that is corrected in the same way."}, "values": {"volume_Å3_per_atom": 11.79, "density_g_per_cm3": 1.98, "formation_energy_eV_per_atom": -0.696, "band_gap_eV": 5.12, "least_direct_gap_eV": 5.95, "magnetic_order": "none"}, "structure": {"cell": {"a": 5.889, "b": 3.555, "c": 6.759}, "sites": [["Ca", "4c", 0.2391, 0.25, 0.1109], ["H", "4c", 0.3557, 0.25, 0.4278], ["H", "4c", 0.4739, 0.25, 0.824]], "relaxed_in": "r²SCAN0", "starting_structure": "a measured one from the Crystallography Open Database", "before_relaxation": {"space_group": "Pnma", "cell": {"a": 5.97, "b": 3.602, "c": 6.834}, "sites": [["Ca", "4c", 0.2396, 0.25, 0.1099], ["H", "4c", 0.362, 0.25, 0.428], ["H", "4c", 0.471, 0.25, 0.828]]}}, "measured": ["Measured at 150 K: a = 5.970 Å, b = 3.602 Å and c = 6.834 Å (Lang et al., Journal of the American Chemical Society, 2010; COD 4103660). The relaxed volume is 3.7% smaller. In the measured cell, the relaxed fractional coordinates put every atom within 0.04 Å of its measured place."], "notes_on_the_results": {"notes": ["Relaxed CaH₂: space group Pnma, 12 atoms in the primitive cell, 11.79 Å³ per atom, 1.98 g/cm³", "Neighbours: Ca has 9 H at 2.24 to 2.61 Å. H1 has 4 Ca (2 at 2.24, 1 at 2.25 and 1 at 2.27 Å). H2 has 5 Ca (1 at 2.38, 2 at 2.49 and 2 at 2.61 Å). The shortest Ca–Ca distance is 3.49 Å.", "Formation energy: −0.696 eV per atom, from fcc Ca (space group Fm-3m) and H₂ molecules.", "Magnetism: no moments.", "r²SCAN had relaxed the crystal to 11.79 Å³ per atom.", "Band gap (r²SCAN0): 5.12 eV, indirect, from a point near k = (0.33, 0, 0) to a point near k = (0.43, 0.38, 0). The least direct gap is 5.95 eV, at a point near k = (0.17, 0, 0.33). On this structure r²SCAN's gap is 3.51 eV, and its least direct gap is 4.22 eV. Here k is in the reciprocal axes of the conventional cell."]}, "run_times": {"this_calculation": ["r²SCAN single point, 4 runs (12 atoms): from 4 s (45 k-points) to 9 s (280 k-points) on 4 vCPUs, summing to 28 s.", "r²SCAN relaxation (12 atoms, 60 k-points, 5 steps): 10 s on 4 vCPUs (AMD EPYC).", "r²SCAN0 relaxation (12 atoms, 45 k-points, 3 steps): 17 s on 16 vCPUs (Intel Xeon).", "r²SCAN single point with band energies, 3 runs (12 atoms, 60 k-points): from 5 s (bands at 13 k-points) to 9 s (bands at 100 k-points) on 4 vCPUs (Intel Xeon), summing to 20 s.", "r²SCAN0 single point with band energies (12 atoms, 54 k-points, bands at 5 k-points): 17 s on 16 vCPUs (Intel Xeon).", "Together these used 13 vCPU-minutes."]}}